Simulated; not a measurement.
{"formula": "Zr5CoSb3", "space_group": "P6_3/mcm", "property": "surface energy and work function", "of": {"face": "(1 0 -1 1)", "terminations": ["Sb, with Zr at 0.12 Å beneath it as cut", "Zr2Co, with Sb at 0.64 Å beneath it as cut"]}, "method": {"name": "r²SCAN on a slab", "program": "dft", "known_error": "In our r²SCAN tests on four faces of Fe and Ni, work functions were 0.25 to 1.0 eV too low, and Fe's mean surface energy matched measurement; other magnets' are untested."}, "notes": ["The surface stress is rough: in our test on one face of a metal, it went from 0.8 to 1.9 N/m with the mesh and the thickness.", "The moments are sizes, for each element's outermost atoms, however deep those lie. Each is within a sphere whose radius is about 0.4 of its atom's shortest bond, so a change in that bond at the face changes the value by that alone.", "The cut breaks 20.9 Zr–Sb (2.96 to 3.12 Å), 19.6 Zr–Zr (2.89 to 3.62 Å), 3.7 Zr–Co (2.62 Å) and 1.2 Co–Co (2.89 Å) bonds per nm², for the two new faces together.", "The slab's two sides differ, so its energy and stress are their means, and any pair of numbers is in the order of the terminations.", "The slab is bare and stoichiometric. A learned potential (PET-OMat) chose its cut and starting positions, from which r²SCAN relaxed it, with its middle held. A reconstruction may have been missed, and no other thickness was tried.", "The values leave out spin–orbit coupling.", "The remaining notes are on the crystal's structure and ground state.", "r²SCAN puts the magnetic metals Cr, Fe and Co too low in energy beside many of their compounds, so one that has been made can seem unstable, most of all where that element is among its competing phases.", "r²SCAN can give a metal moments that are too large, or that the real one lacks, and can choose the wrong order."], "caution": "Some of these results are doubtful; see the notes after them.", "values": {"mean_surface_energy_J_per_m2": 1.51, "work_function_eV": [3.84, 3.62], "mean_tensile_surface_stress_averaged_over_directions_N_per_m": 1.8, "outer_atoms_move_out_from_slab_middle_A": [{"Sb": 0.06}, {"Zr": -0.35, "Co": -0.03}], "moment_within_spheres_of_topmost_atoms_μB": [{"Co": 1.5}, {"Co": 1.22}], "their_moment_within_spheres_in_the_crystal_μB": [{"Co": 1.37}, {"Co": 1.37}]}, "structure": {"cell": {"a": 8.632, "c": 5.774}, "sites": [["Zr", "4d", "1/3", "2/3", 0], ["Zr", "6g", 0.2537, 0, 0.25], ["Co", "2b", 0, 0, 0], ["Sb", "6g", 0.6097, 0, 0.25]], "relaxed_in": "r²SCAN", "starting_structure": "a calculated one from the Materials Project", "slab": {"atoms": 54, "thickness_A": 13.7, "surface_cell": {"a": 8.63, "b": 10.38, "gamma": 65.4}}}, "ground_state": {"method": "r²SCAN", "program": "dft", "energy_above_hull_meV_per_atom": 17, "magnetic_order": "antiferromagnetic"}, "notes_on_the_results": {"notes": ["The slab was started in the crystal's magnetic order, and no other was tried, but the spins of some Co atoms near a face turned over.", "The final run, on a finer mesh than the relaxation's, leaves forces of up to 0.10 eV/Å, so the moves are rough."]}, "run_times": {"this_property": ["The learned potential PET-OMat, first guess at the structure, which DFT may not use (18 atoms): 14 s on 4 vCPUs (AMD EPYC).", "The learned potential PET-OMat, screening and relaxations of candidate slabs, 3 runs (at most 96 atoms): from 34 s (1 face) to 1.9 min (11 faces) on 16 vCPUs (Intel Xeon), summing to 3.2 min.", "r²SCAN relaxation in a fixed cell, 4 runs (spin-polarised, cell with vacuum): from 1.9 min (36 atoms, 25 k-points, 7 steps) to 17 min (54 atoms, 20 k-points, 11 steps) on 16 vCPUs, summing to 29 min.", "r²SCAN single point, 8 runs (spin-polarised): from 80 s (36 atoms, 49 k-points, cell with vacuum) to 16 min (54 atoms, 42 k-points, cell with vacuum) on 16 vCPUs, summing to 36 min.", "r²SCAN relaxation in a fixed cell, with its SCF unconverged, 2 runs (54 atoms, 20 k-points, spin-polarised, cell with vacuum, 3 steps): 2.0 to 8.5 h each on 16 vCPUs.", "r²SCAN relaxation in a fixed cell, out of memory (54 atoms, 20 k-points, spin-polarised, cell with vacuum): 4 s on 32 vCPUs (Intel Xeon).", "Together these used 186 vCPU-hours.", "These runs were for 5 cuts of its faces together."]}}